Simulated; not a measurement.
{"formula": "Ni2VSn", "space_group": "Fm-3m", "property": "relaxed structure and ground state", "method": {"name": "revPBE", "program": "dft", "in_general": "The crystal is relaxed with density functional theory in a plane-wave PAW code, using revPBE, a GGA functional, with spin. DFT starts from a learned potential's guess (PET-MAD or PET-OMat) where that lies near the starting structure, and from the starting structure too where the guess goes far. A few collinear magnetic orders are tried wherever a moment survives, and the relaxation keeps the starting symmetry unless such an order lowers it. All this is at 0 K, for perfectly ordered crystals, without zero-point energy, spin–orbit coupling, a Hubbard U or long-range dispersion forces."}, "values": {"volume_Å3_per_atom": 14.19, "density_g_per_cm3": 8.39, "formation_energy_eV_per_atom": -0.103, "band_gap_eV": 0.0, "magnetic_order": "antiferromagnetic", "net_spin_moment_μB_per_formula_unit": 0.0, "largest_atomic_spin_moment_μB": 1.29}, "structure": {"cell": {"a": 6.101}, "sites": [["Ni", "8c", 0.25, 0.25, 0.25], ["V", "4a", 0, 0, 0], ["Sn", "4b", 0.5, 0.5, 0.5]], "relaxed_in": "revPBE", "starting_structure": "a measured one from the Crystallography Open Database", "before_relaxation": {"space_group": "Fm-3m", "cell": {"a": 6.035}, "sites": [["Ni", "8c", 0.25, 0.25, 0.25], ["V", "4a", 0, 0, 0], ["Sn", "4b", 0.5, 0.5, 0.5]]}}, "measured": ["Measured at an unlisted temperature: a = 6.035 Å (Dopovidi Akademii Nauk Ukrains'koi RSR, page 1606, 1963; COD 1522212). The relaxed volume is 3.3% larger."], "notes_on_the_results": {"notes": ["Relaxed Ni₂VSn: space group Fm-3m, 4 atoms in the primitive cell, 14.19 Å³ per atom, 8.39 g/cm³", "Neighbours: Ni has 4 V at 2.64 Å, 4 Sn at 2.64 Å and 6 Ni at 3.05 Å. V has 8 Ni at 2.64 Å and 6 Sn at 3.05 Å. Sn has 8 Ni at 2.64 Å and 6 V at 3.05 Å.", "Formation energy: −0.103 eV per atom, from ferromagnetic fcc Ni (space group Fm-3m), bcc V (space group Im-3m) and grey Sn (space group Fd-3m).", "Magnetism: antiferromagnetic, with no net moment. Spins are opposed in half of the V–V pairs at 4.31 Å and in all at 6.10 Å. The spins form alternating (111) layers, 3.5 Å apart. The moments within atomic spheres, whose radii are about 0.4 of each atom's shortest bond and so grow with it, are Ni ±0.07, V ±1.29 μB.", "This is the lowest state found from five collinear starts. On the structure relaxed from parallel spins, rougher runs with fewer k-points give the states these energies in meV per V, by the share of V–V pairs that are opposed: this order (half at 4.31 Å and all at 6.09 Å), −29; 2/3 at 4.31 Å and 1/3 at 6.09 Å, −21; 2/3 at 4.31 Å and none at 6.09 Å, −10.1; parallel (1.0 μB on V), 0. With each relaxed and with the full k-points, this state lies 33 meV per V below parallel spins. The list leaves out the state without moments, which lies at +12.9.", "This order strains the crystal by up to 0.6% and shifts atoms by up to 0.05 Å, which is averaged out in the structure above.", "Band gap (revPBE): none, so it is a metal. The density of states at the Fermi level, averaged over about 0.1 eV, is 1.23 per eV per atom."]}, "run_times": {"this_calculation": ["revPBE single point, 8 runs: from 4 s (4 atoms, 8×8×8 k-mesh, light settings) to 18 s (16 atoms, 128 k-points, spin-polarised, light settings) on 4 vCPUs (AMD EPYC), summing to 66 s.", "revPBE relaxation, 2 runs (4 atoms, spin-polarised, 5 steps): 8 s (9×9×9 k-mesh) and 22 s (16×16×16 k-mesh) on 4 vCPUs (AMD EPYC).", "revPBE relaxation (8 atoms, 392 k-points, spin-polarised, 6 steps): 9 s on 16 vCPUs (Intel Xeon).", "revPBE single point with band energies (8 atoms, 864 k-points, bands at 213 k-points, spin-polarised): 21 s on 16 vCPUs (Intel Xeon).", "Together these used 14 vCPU-minutes."]}}